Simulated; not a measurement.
{"formula": "AgBiCr2O8", "space_group": "I-4", "property": "point defect", "of": {"defect": "Pb on Bi's site"}, "method": {"name": "r²SCAN supercell at one k-point, searched from several starting structures in PBEsol, relaxed in VASP, given its energies by single points in our DFT code, corrected for its size, and set against HSE06's band edges", "program": "VASP 6.6.1 for the supercells' structures, with our DFT code for their energies, our DFT code for the band edges and the permittivity, and pydefect 0.10.1 for the correction", "known_error": "Twenty-four acceptors' levels were 0.26 eV from measured ones on average, and mostly too deep, and localised holes were up to 0.8 eV too deep; formation energies were 0.5 eV off for Schottky and Frenkel pairs, nearly all in halides, and a like calculation of neutral oxygen vacancies was 0.8 eV off. All those tests but the oxygen vacancies' had VASP's energies for the supercells, and not our DFT code's. The cells weren't relaxed again in our DFT code, which would usually change the energies only slightly."}, "notes": ["Charges from +1 to −1 were calculated, in a supercell of 60 atoms whose images lie 9.9 Å apart. There, at one mean-value k-point, away from Γ, VASP relaxed ten defect structures with PBEsol, and then, with r²SCAN, the best at each charge that the defect held. A relaxation stops, often at its first step in the second functional, once it is predicted to gain under 4 meV more in the first or 8 meV in the second, and that gain is counted. One that runs out of steps may have up to 50 meV left. The size correction (after Kumagai and Oba) uses a static permittivity taken as 139 to over 200 by axis. In our DFT code's perturbation theory with r²SCAN a polar vibration is imaginary, at 24i cm⁻¹, so the crystal has no static permittivity of its own, and that vibration is taken as real and very soft.", "Spin–orbit coupling is left out, and could move a level in the 6p shell of Pb by half an eV or more, though hardly one in its 6s shell.", "Only the nearest neighbours are listed, so longer bonds may be left out. In such a compound of Bi and Cr, HSE06's gap may be too wide as well as too narrow, and the levels' depths err with it. The edges' error also passes into the formation energies of charged states, and of those with a shallow or localised carrier.", "The remaining notes are on the crystal's structure and ground state.", "The gap in r²SCAN is typically 20 to 30% too narrow, by our tests.", "With spin–orbit coupling a gap in r²SCAN is usually too narrow, so it needn't be nearer the real one than the gap without."], "caution": "Some of these results are doubtful; see the notes after them.", "structure": {"cell": {"a": 5.069, "c": 11.626}, "sites": [["Ag", "2a", 0, 0, 0], ["Bi", "2c", 0, 0.5, 0.25], ["Cr", "2b", 0, 0, 0.5], ["Cr", "2d", 0, 0.5, 0.75], ["O", "8g", 0.1232, 0.2398, 0.4201], ["O", "8g", 0.1295, 0.7435, 0.8259]], "relaxed_in": "r²SCAN", "starting_structure": "a measured one from the Crystallography Open Database"}, "values": {"host_band_gap_eV": 2.54, "stable_charges": [1, 0, -1], "transition_levels": [{"charges": "+1/0", "above_valence_band_eV": null, "below_conduction_band_eV": null}, {"charges": "0/-1", "above_valence_band_eV": null, "below_conduction_band_eV": null}], "formation_energy_with_fermi_level_at_valence_band_top_eV": {"+1": 1.07, "0": null, "-1": 1.91}, "formation_energy_with_fermi_level_in_mid_gap_eV": 0.64, "growth_for_these_energies": {"chemical_potentials_from_elements_at_0_K_eV": {"Pb": -2.82, "Bi": -2.68}, "in_equilibrium_with": ["solid Ag₂CrO₄ from the Materials Project", "solid Bi₆Cr₂O₁₅ from the Materials Project", "solid CrO₂ from the Materials Project", "solid PbCrO₄ from the Materials Project"]}, "unpaired_electrons": {"+1": 0, "0": 1, "-1": 0}}, "ground_state": {"method": "r²SCAN", "program": "our DFT code", "energy_above_hull_meV_per_atom": 0, "magnetic_order": "none"}, "notes_on_the_results": {"notes": ["By its imaginary polar vibration the perfect crystal would distort at 0 K, and these numbers are for the undistorted form.", "Aligned by the mean electrostatic potential, HSE06's valence-band top lies 0.71 eV below r²SCAN's, and its conduction-band bottom 0.32 eV above r²SCAN's, whose gap is 1.52 eV with the supercell's settings. These values leave out spin–orbit coupling, which narrows the ground state's gap by 0.21 eV. Unless it is said below, a deep level stays put while those edges move, so its depth changes by that edge's shift.", "The formation energies and levels are from single points in our DFT code with r²SCAN, at the same k-point, on the structures that VASP relaxed: the perfect cell's and the defect's at charges of +1 and −1, and also as the trapped hole distorts it. The elements' energies are our DFT code's too, as the chemical potentials are. The structures, the spins, the orbitals that decide which states count and the relaxation that follows a capture are VASP's. So are r²SCAN's own gap and band edges above, and the energy by which the perfect crystal traps a carrier, which therefore compares only roughly with the energies here.", "At a charge of −1, it has 8 O at 2.53 to 2.57 Å, where Bi had 8 O at 2.45 Å. At a charge of +1, it has 8 O at 2.45 to 2.94 Å, where Bi had 8 O at 2.45 Å, and lies 0.4 Å off the site, and one O atom has moved 1.1 Å off its site, and two O have formed a bond of 1.46 Å. At a charge of 0 the defect has the localised hole. 58% of its orbital is on one Ag, with 7% on one O nearby. The Ag's 8 bonds to O, of 2.48 Å, change by between −0.25 and +0.19 Å. The Ag moves 0.19 Å relative to those neighbours.", "By these energies the crystal can't form from O₂ at 1000 K and 1 bar (−1.10 eV for O), so the growth that needs the least of that gas is taken, whether or not it is the best.", "The following capture's numbers are only for information, and aren't settled, since the energy of one of its two charges isn't. At a charge of 0 the defect can capture an electron from the conduction-band bottom, which frees 2.03 eV. The atoms then move, by 3.0 amu^½ Å in mass-weighted distance, and give 0.55 eV to phonons, so the emission peaks at 1.49 eV. Of that relaxation, 0.26 eV is the correction for the cell's size, mostly for the ions' polarisation beyond it. The motion and its forces are only those within the cell. By the forces that set off that motion, the phonons' mean energy is 55 meV, and so the Huang–Rhys factor is 9.9. That makes the band 0.41 eV wide at half its height in the cold, and 0.46 eV at 300 K. The two states' parabolas cross 1.0 eV up, which is the classical barrier to capture without light. Any error in HSE06's gap passes into these energies.", "A hole traps itself beside it by 0.50 eV, and in the perfect crystal by 0.42 eV, both by VASP, so the defect hardly binds it, and the energy and levels at a charge of 0 aren't counted.", "These numbers aren't settled, and are only for information. With the Fermi level at the valence-band top, the formation energy came out at 1.41 eV at a charge of 0. A localised carrier's energy is from an orbital of the distorted cell without it, and moves with its band edge from r²SCAN to HSE06. Counted from the valence-band top, the runs put the level (+1/0) at 0.34 eV and the level (0/−1) at 0.51 eV.", "With the Fermi level less than 0.63 eV below the conduction-band bottom its energy is below zero, so it would form until it had pushed the Fermi level back."]}, "run_times": {"this_property": ["Our DFT code, r²SCAN single point (12 atoms, 75 k-points): 8 s on 4 vCPUs (Intel Xeon).", "Our DFT code, HSE06 single point with band energies (12 atoms, 75 k-points, bands at 5 k-points): 2.1 min on 16 vCPUs (Intel Xeon).", "Our DFT code, r²SCAN single point with band energies (12 atoms, 128 k-points, bands at 4 k-points): 11 s on 4 vCPUs (Intel Xeon).", "Our DFT code, r²SCAN DFPT Γ-point phonons, permittivity and Born charges with their ground state (12 atoms, 128 k-points, further k-points of its own for the field's response): 30 s on 16 vCPUs (AMD EPYC).", "Our DFT code, r²SCAN DFPT Γ-point phonons with their ground state (12 atoms, 432 k-points): 62 s on 16 vCPUs (AMD EPYC).", "pydefect, finite-size charge corrections, 16 runs: 2 to 5 s each on 4 vCPUs, summing to 47 s.", "Our DFT code, r²SCAN single point, 4 runs (60 atoms, 1 k-point): from 32 s to 44 s (charged cell) on 4 vCPUs (Intel Xeon), summing to 2.5 min.", "Our DFT code, r²SCAN single point with band energies (12 atoms, 128 k-points, bands at 15 k-points): 25 s on 4 vCPUs (Intel Xeon).", "Its runs, timed or not, include those on the perfect crystal, and any on an element, but not those behind its hull of competing phases."]}}